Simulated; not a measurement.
{"formula": "Mn4CrTe8", "space_group": "C2/m", "property": "orbital make-up of the electronic states", "method": {"name": "r²SCAN+rVV10, with Löwdin's projections of the states", "program": "our DFT code", "known_error": "In our tests on 61 crystals, our DFT code and VASP agreed within 0.05 eV on a centre and 1 point on a share nine times in ten, but another choice of orbitals often changes a share by 10 to 60% of itself, and typically moves a centre by 0.1 eV, or by 0.3 for an early metal's d and 0.7 for a metal's p."}, "notes": ["Our DFT code projects the states on free atoms' orbitals, made orthogonal by Löwdin's method, and our own script averages over energy, so counts and shares are approximate.", "A shell's centre is the mean energy of the middle 80% of its filled states, over all its element's atoms, and its marks are the means around their 10% and 90% points. Its count includes its share of the bonds, so a formally empty shell has one too.", "Energies are from the Fermi level, and states are counted down to −12 eV, or −17 for Cr 3d, Te 5s and Te 5p. A shell may have gaps between its marks, so its centre is a mean and needn't be a level. Weight in a distant band can pull a mark far out, and the centre too.", "Densities of states are of both spins, and are converged to about 5%, except beside narrow peaks and in dips. Those at the Fermi level are averaged over about 0.1 eV, so beside a steep edge they take in its tail.", "The rest of the states lies in shells that aren't named, such as most elements' outer s, or in no orbital, as between the atoms. Most metals' empty p shells aren't projected on, so their neighbours' counts and shares take in part of that weight.", "These states are calculated without spin–orbit coupling, which would split Te 5p.", "The remaining notes are on the crystal's structure and ground state.", "r²SCAN+rVV10 can give a metal moments that are too large, or that the real one lacks, and can choose the wrong order."], "structure": {"cell": {"a": 12.102, "b": 7.995, "c": 9.091, "beta": 130.74}, "sites": [["Mn", "4g", 0, 0.2668, 0], ["Mn", "4i", 0.2661, 0, 0.5118], ["Cr", "2c", 0, 0, 0.5], ["Te", "4i", 0.0308, 0, 0.8282], ["Te", "4i", 0.4472, 0, 0.168], ["Te", "8j", 0.2065, 0.2489, 0.6711]], "relaxed_in": "r²SCAN+rVV10", "starting_structure": "a calculated one, made by putting other elements into a structure from the Materials Project or the Crystallography Open Database and relaxing it with the learned potential PET-OMat"}, "values": {"filled_shells": {"Mn 3d": {"electrons_per_atom": 5.5, "centre_eV": -3.59, "lower_mark_eV": -4.7, "upper_mark_eV": -1.9}, "Cr 3d": {"electrons_per_atom": 4.9, "centre_eV": -2.41, "lower_mark_eV": -4.6, "upper_mark_eV": -1.0}, "Te 5s": {"electrons_per_atom": 1.9, "centre_eV": -11.45, "lower_mark_eV": -12.4, "upper_mark_eV": -8.3}, "Te 5p": {"electrons_per_atom": 4.5, "centre_eV": -3.06, "lower_mark_eV": -5.2, "upper_mark_eV": -1.0}}, "states_at_the_fermi_level_per_eV_per_atom": 0.34, "mean_states_per_eV_per_atom_in_ranges_from_the_fermi_level": {"−1.5 to 0 eV": 0.48, "−0.3 to 0 eV": 0.34, "0 to 0.3 eV": 0.38, "0 to 1.5 eV": 0.59}, "shares_at_the_fermi_level_percent": {"Te 5p": 72, "Mn 3d": 14, "Cr 3d": 6, "Te 5s": 2, "the rest": 5}, "states_at_the_fermi_level_per_eV_per_atom_of_its_element": {"Mn 3d": 0.16, "Cr 3d": 0.29, "Te 5s": 0.011, "Te 5p": 0.4}}, "ground_state": {"method": "r²SCAN+rVV10", "program": "our DFT code", "energy_above_hull_meV_per_atom": 10, "magnetic_order": "ferromagnetic"}, "notes_on_the_results": {"notes": ["Within 1.5 eV of the Fermi level the density of states, per eV and atom and averaged over about 0.1 eV, is highest (1.00) at the upper end of that range. Within 1.5 eV of the Fermi level it is lowest (0.34) at −0.05 eV."]}, "run_times": {"this_property": ["Our DFT code, r²SCAN+rVV10 single point with density of states (13 atoms, 6×6×6 k-mesh, 11×11×11 k-mesh for the density of states, spin-polarised): 3.6 min on 16 vCPUs (AMD EPYC)."]}}